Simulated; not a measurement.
{"formula": "Y2Cr4Si3C3", "space_group": "C2/c", "property": "Bader charges", "method": {"name": "r²SCAN, with Bader's analysis of the density", "program": "our DFT code", "known_error": "In our tests on over 100 crystals, our DFT code's and VASP's mean charges of an element differed by 0.01 e in the median, and by about 0.3 e at most, in perchlorates, where our DFT code's match a calculation with all the electrons."}, "notes": ["Sites are numbered by element in the order of the structure's list, and are given only where an element's atoms differ by 0.05 e or more.", "A Bader charge is not an oxidation state: in a salt it's usually smaller, and in an alloy it also counts how the atoms share the space.", "Our own script averages the atoms' charges, and gives any maximum of the density on a bond between two like atoms of a non-metal or metalloid to those atoms.", "Electrons between the atoms, as in an electride, count as an atom's unless the density has a maximum there.", "The remaining notes are on the crystal's structure and ground state.", "r²SCAN puts the magnetic metals Cr, Fe and Co too low in energy beside many of their compounds, so one that has been made can seem unstable, most of all where that element is among its competing phases.", "r²SCAN can give a metal moments that are too large, or that the real one lacks, and can choose the wrong order."], "structure": {"cell": {"a": 9.133, "b": 5.281, "c": 13.177, "beta": 103.22}, "sites": [["Y", "8f", 0.0397, 0.0795, 0.8802], ["Cr", "8f", 0.1092, 0.4061, 0.079], ["Cr", "8f", 0.2289, 0.4224, 0.4212], ["Si", "4e", 0, 0.426, 0.25], ["Si", "8f", 0.2467, 0.1637, 0.2502], ["C", "4c", 0.25, 0.25, 0], ["C", "8f", 0.0903, 0.2702, 0.5001]], "relaxed_in": "r²SCAN", "starting_structure": "a calculated one from the Open Quantum Materials Database"}, "values": {"mean_charges_e": {"Y": 1.67, "Cr": 1.01, "Si": -0.82, "C": -1.63}, "charges_of_unlike_sites_e": {"C1": -1.67, "C2": -1.61}, "mean_basin_volumes_Å3": {"Y": 13.3, "Cr": 9.7, "Si": 18.5, "C": 11.2}}, "ground_state": {"method": "r²SCAN", "program": "our DFT code", "energy_above_hull_meV_per_atom": 64, "magnetic_order": "antiferromagnetic"}, "run_times": {"this_property": ["Our DFT code, r²SCAN single point with Bader charges (24 atoms, 288 k-points, spin-polarised): 2.6 min on 16 vCPUs (Intel Xeon)."]}}